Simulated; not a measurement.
{"formula": "MnV3S8", "space_group": "P6_3mc", "property": "plasma frequency and Fermi velocity", "method": {"name": "r²SCAN", "program": "The DFT code and BoltzTraP2 26.3.1", "known_error": "In our tests on 28 metals, its plasma frequencies missed the measured ones by 13% in the median and were mostly too high, most of all in the magnets Fe and FeSn, at 1.7 and 2.6 times the measured."}, "notes": ["BoltzTraP2 interpolated the bands from 280 irreducible k-points. The sums over the Fermi surface are at 300 K, without spin–orbit coupling. The plasma frequency is Drude's, unscreened. All electrons are taken to have one mean free path λ, which isn't calculated. Correlations that make electrons heavier are left out.", "These are the figures of the magnetic order that is given, and can change much with that order.", "The remaining notes are on the crystal's structure and ground state.", "r²SCAN can give a metal moments that are too large, or that the real one lacks, and can choose the wrong order."], "caution": "Some of these results are doubtful; see the notes after them.", "structure": {"cell": {"a": 6.748, "c": 11.079}, "sites": [["Mn", "2b", "1/3", "2/3", 0], ["V", "6c", 0.1818, 0.8182, 0.2685], ["S", "2a", 0, 0, 0.1628], ["S", "2b", "1/3", "2/3", 0.403], ["S", "6c", 0.1694, 0.8306, 0.8732], ["S", "6c", 0.4897, 0.5103, 0.1307]], "relaxed_in": "r²SCAN", "starting_structure": "a calculated one from the Alexandria database"}, "values": {"plasma_frequency_eV": 0.25, "rms_fermi_velocity_1e5_m_per_s": 0.85, "resistivity_times_mean_free_path_1e-16_ohm_m2": 736, "lowest_plasma_frequency_eV": 0.18, "highest_plasma_frequency_eV": 0.34, "resistivity_times_mean_free_path_along_best_axis_1e-16_ohm_m2": 433, "resistivity_times_mean_free_path_along_worst_axis_1e-16_ohm_m2": null, "spin_polarisation_of_current_percent": 97}, "ground_state": {"method": "r²SCAN", "program": "dft", "energy_above_hull_meV_per_atom": 70, "magnetic_order": "ferromagnetic"}, "notes_on_the_results": {"notes": ["The plasma frequency is 0.18 eV in the ab plane and 0.34 along c, with a root mean square of 0.25.", "The resistivity times λ is 1100 × 10⁻¹⁶ Ω m² in the ab plane and 433 along c, with a harmonic mean of 736. A product of over 999 isn't given as a value, since it is only rough, and the k-mesh's noise can make it far too low.", "The mean plasma frequency is 0.25 eV for the majority spin and 0.03 eV for the minority spin, which add in squares. In these sums the two spins have 0.06 and 0.00 states per eV and atom. With one relaxation time, the current's spin polarisation is 97%, in favour of the majority spin.", "A plasma frequency under 0.2 eV may be mostly the k-mesh's noise.", "In this method it has few carriers, whose number rests on a slight overlap of the bands, so these figures are only rough.", "The remaining notes are on the crystal's structure and ground state.", "The ground state's bands, in r²SCAN, touch or overlap only slightly, and that functional can close a real gap."]}, "run_times": {"this_property": ["r²SCAN single point with band energies, 7 runs (24 atoms, 320 k-points, spin-polarised): from 35 s (bands at 24 k-points) to 2.9 min (bands at 320 k-points) on 16 vCPUs (AMD EPYC), summing to 12 min.", "BoltzTraP2, band interpolation and Boltzmann transport, 4 runs (24 atoms, 15 bands): from 3 s (24 irreducible k-points) to 5 s (280 irreducible k-points) on 4 vCPUs (AMD EPYC), summing to 17 s.", "Together these used 3.4 vCPU-hours."]}}